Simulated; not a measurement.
{"formula": "La", "space_group": "P6_3/mmc", "property": "a first look at the mean thermal expansion and, from orthorhombic up, each axis's", "method": {"name": "quasi-harmonic phonons in a learned potential, starting from the crystal as relaxed in r²SCAN", "program": "the learned potential PET-OMat", "settings": {"potential": "PET-OMat"}, "run_in": "PET-OMat", "by_quantity": ["bulk modulus: PET-OMat, Reuss's bound at 300 K, on a structure that the potential relaxed and DFT didn't", "Grüneisen parameter: PET-OMat, quasi-harmonic to first order, on a structure that the potential relaxed and DFT didn't, at 300 K", "heat capacity: PET-OMat, quasi-harmonic to first order, at constant pressure, on a structure that the potential relaxed and DFT didn't, at 300 K", "linear thermal expansion: PET-OMat, quasi-harmonic to first order, on a structure that the potential relaxed and DFT didn't, at 300 K; a mean over directions"], "in_general": "The potential, not DFT, relaxes the crystal, whose phonons are calculated with it pulled and pushed. Grüneisen's relation gives the expansion, at the volume of 0 K. A potential's phonons can change erratically with strain. Which axis expands most is often wrong. The potential gives the forces and stresses. Our own scripts relax the crystal and take its compliance and force constants by finite differences, phonopy interpolates those, and the scripts sum over the modes.", "caveats": ["This first-order formula was chosen here over the full quasi-harmonic one because it matched measured expansions better, and this crystal may have been among those compared."]}, "values": {"mean_linear_thermal_expansion_at_300_K_by_a_learned_potential_in_10⁻⁶/K": 17.2, "mean_linear_thermal_expansion_from_300_to_1000_K_by_a_learned_potential_in_10⁻⁶/K": null, "mean_Grüneisen_parameter_at_300_K_by_a_learned_potential": 1.1, "thermal_pressure_coefficient_at_300_K_by_a_learned_potential_in_MPa/K": 1.22, "Reuss_bulk_modulus_at_300_K_by_a_learned_potential_in_GPa": "22.2 (and 23.8 at 0 K without vibrations)", "heat_capacity_at_constant_pressure_at_300_K_by_a_learned_potential_in_J/(K·mol_of_atoms)": 25.2, "thermal_expansion_along_a_at_300_K_by_a_learned_potential_in_10⁻⁶/K": -0.5, "thermal_expansion_along_b_at_300_K_by_a_learned_potential_in_10⁻⁶/K": -0.5, "thermal_expansion_along_c_at_300_K_by_a_learned_potential_in_10⁻⁶/K": 52.5}, "structure": {"cell": {"a": 3.781, "c": 12.035}, "sites": [["La", "2a", 0, 0, 0], ["La", "2c", "1/3", "2/3", 0.25]], "relaxed_in": "r²SCAN", "starting_structure": "a measured one from the Crystallography Open Database"}, "notes_on_the_results": {"notes": ["Thermal expansion, quasi-harmonic to first order, in the learned potential PET-OMat, which learned PBE. The potential itself relaxed the crystal, to 37.06 Å³ per atom, and every value here is for that structure, which DFT didn't relax. The phonons are on a dense mesh, with the crystal pulled and pushed a little. The axes are those of its cell in P6_3/mmc, with a = 3.77 and c = 12.03 Å. The values along them are very unsure: the length of our pulls alone can part two equivalent directions by 10 × 10⁻⁶/K, as it did when hcp Zr was treated as orthorhombic. It leaves out electrons, spins, defects, melting and other changes of phase, and any anharmonicity beyond the modes' shift with strain.", "At 300 K the mean linear coefficient is 17.2 × 10⁻⁶/K: −0.5 across c and 52.5 along c. The mean coefficient is 16.2 at 100 K and 17.0 at 200 K. By 400 K its length along an axis has changed by over 1.7%, beyond which this first-order theory isn't trusted. At face value, and if the crystal stays solid, it gives an average of 17.3 from 300 to 1000 K, which isn't counted as a result. The modes and the stiffness are kept as at 0 K, so a real crystal's coefficient usually rises further when hot.", "At 300 K the coefficient is the mean Grüneisen parameter, 1.10, times the heat capacity, 1.11 J/(K cm³), over three times the bulk modulus, 23.6 GPa by Reuss's bound, all at the volume that zero-point motion gives at 0 K. The first two multiply to the thermal pressure coefficient, by which the pressure rises at fixed volume: 1.22 MPa/K.", "The lowest third of the modes, at 43 cm⁻¹ on average, have a Grüneisen parameter of 1.26, and add 6.6 × 10⁻⁶/K to the mean coefficient. For the middle third (65 cm⁻¹) those are 0.96 and 5.0, and for the highest (81 cm⁻¹) 1.09 and 5.6.", "If the cell were held, the thermal pressure would grow by 0.74 across c and 2.57 along c, in MPa/K. The compliances that turn that into strain, at the volume of 0 K, are S₁₁ + S₁₂ = 22.2, S₁₃ = −6.57 and S₃₃ = 24.3 per TPa.", "Zero-point motion changes the static crystal's volume by +0.23%, and warming to 300 K by a further +1.35%. That takes the bulk modulus from the static crystal's 23.8 GPa to 22.2. The heat capacity at 300 K is 24.7 J/(K·mol of atoms) at constant volume, and 25.2 at constant pressure."], "on_the_method": {"caveats": ["The phonons are on a dense mesh, with the crystal pulled and pushed a little. The axes are those of its cell in P6_3/mmc, with a = 3.77 and c = 12.03 Å. The values along them are very unsure: the length of our pulls alone can part two equivalent directions by 10 × 10⁻⁶/K, as it did when hcp Zr was treated as orthorhombic. It leaves out electrons, spins, defects, melting and other changes of phase, and any anharmonicity beyond the modes' shift with strain."]}}, "run_times": {"this_calculation": ["The learned potential PET-OMat, relaxation (4 atoms): 12 s on 4 vCPUs (AMD EPYC).", "The learned potential PET-OMat, relaxation, and quasi-harmonic phonons in supercells (4-atom unit cell): 36 s on 4 vCPUs (AMD EPYC).", "Together these used 3.2 vCPU-minutes."]}}